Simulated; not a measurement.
{"formula": "C3H6O2", "space_group": "P2_1/c", "property": "electric field gradients and quadrupole couplings", "method": {"name": "r²SCAN+rVV10", "program": "dft", "known_error": "In our tests on 74 crystals, 83 quadrupole couplings of various elements lay typically 10% from the measured ones, and within 25% four times in five, though small ones can be far off."}, "notes": ["The gradients are for atoms at rest. Vzz is the tensor's principal value of largest size. A coupling is the size of eQVzz/h, for the isotope's tabulated quadrupole moment Q (Stone, IAEA, INDC(NDS)-0833, 2021). A site's number counts its element's sites in the structure's order.", "Our tests had no ²H. Where water or a CH₃, NH₃ or NH₄ group turns, a measured coupling is an average, and can be far smaller.", "The remaining notes are on the crystal's structure and ground state.", "In a crystal of molecules, the gap in r²SCAN+rVV10 was typically 35 to 45% narrower than by G₀W₀ in our tests."], "caution": "Some of these results are doubtful; see the notes after them.", "values": {"sites": {"C1": {"Vzz_1e21_V_per_m2": 0.86, "asymmetry": 0.19}, "C2": {"Vzz_1e21_V_per_m2": 1.02, "asymmetry": 0.3}, "C3": {"Vzz_1e21_V_per_m2": 4.27, "asymmetry": 0.85}, "H1": {"Vzz_1e21_V_per_m2": 2.83, "asymmetry": 0.03, "isotope": "2H", "quadrupole_coupling_size_MHz": 0.196, "highest_NQR_line_MHz": 0.148}, "H2": {"Vzz_1e21_V_per_m2": 2.7, "asymmetry": 0.04, "isotope": "2H", "quadrupole_coupling_size_MHz": 0.186, "highest_NQR_line_MHz": 0.142}, "H3": {"Vzz_1e21_V_per_m2": 2.83, "asymmetry": 0.03, "isotope": "2H", "quadrupole_coupling_size_MHz": 0.195, "highest_NQR_line_MHz": 0.148}, "H4": {"Vzz_1e21_V_per_m2": 2.79, "asymmetry": 0.04, "isotope": "2H", "quadrupole_coupling_size_MHz": 0.193, "highest_NQR_line_MHz": 0.146}, "H5": {"Vzz_1e21_V_per_m2": 2.25, "asymmetry": 0.17, "isotope": "2H", "quadrupole_coupling_size_MHz": 0.156, "highest_NQR_line_MHz": 0.123}, "H6": {"Vzz_1e21_V_per_m2": 2.71, "asymmetry": 0.05, "isotope": "2H", "quadrupole_coupling_size_MHz": 0.187, "highest_NQR_line_MHz": 0.143}, "O1": {"Vzz_1e21_V_per_m2": -13.2, "asymmetry": 0.32, "Vzz_axis": "at 87° to its shortest bond (to C)", "isotope": "17O", "quadrupole_coupling_size_MHz": 8.16, "highest_NQR_line_MHz": 2.4}, "O2": {"Vzz_1e21_V_per_m2": 12.3, "asymmetry": 0.17, "Vzz_axis": "at 46° to the line to its nearest atom, an H", "isotope": "17O", "quadrupole_coupling_size_MHz": 7.64, "highest_NQR_line_MHz": 2.28}}}, "structure": {"cell": {"a": 3.803, "b": 8.885, "c": 10.681, "beta": 88.33}, "sites": [["C", "4e", 0.0683, 0.0844, 0.1431], ["C", "4e", 0.2135, 0.1849, 0.2441], ["C", "4e", 0.3308, 0.1013, 0.3569], ["H", "4e", -0.0218, 0.1522, 0.0653], ["H", "4e", 0.0166, 0.2335, 0.7776], ["H", "4e", 0.1523, 0.5171, 0.3209], ["H", "4e", 0.2682, 0.0066, 0.1065], ["H", "4e", 0.4091, 0.6201, 0.9925], ["H", "4e", 0.4339, 0.2535, 0.2092], ["O", "4e", 0.261, 0.5323, 0.8764], ["O", "4e", 0.4864, 0.6834, 0.0657]], "relaxed_in": "r²SCAN+rVV10", "starting_structure": "a measured one from the Crystallography Open Database"}, "ground_state": {"method": "r²SCAN+rVV10", "program": "dft", "energy_above_hull_meV_per_atom": 90, "magnetic_order": "none"}, "notes_on_the_results": {"notes": ["By Löwdin's projections, O1's p orbital along the axis of Vzz holds 1.80 electrons, and the two across it 1.50 each on average; O2's p orbital along the axis of Vzz holds 1.37 electrons, and the two across it 1.73 each on average. These counts move charge from anions to cations, so they compare only between sites with like neighbours, and to about 0.03 electron. In our tests such counts followed large changes of a gradient, but not always those of about 10%.", "Where the asymmetry is near 1, Vzz's sign and axis say little.", "The remaining notes are on the crystal's structure and ground state.", "Its volume ends 10% smaller than in the measured structure from which it began. The calculation leaves out thermal and zero-point expansion."]}, "run_times": {"this_property": ["r²SCAN+rVV10 single point with electric field gradients (44 atoms, 120 k-points): 12 s on 16 vCPUs (AMD EPYC).", "r²SCAN+rVV10 single point (44 atoms, 120 k-points): 18 s on 16 vCPUs (AMD EPYC).", "Together these used 8.0 vCPU-minutes."]}}